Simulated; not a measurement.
{"formula": "Cs2Tl2Sb", "space_group": "C2/c", "property": "magnetic ground state among collinear orders", "method": {"name": "r²SCAN+rVV10", "program": "dft", "known_error": "On metals with no moment on V to Ni or in an f shell in our tests, it told rightly whether a magnet has a net moment or is an antiferromagnet in 4 of 7, gave moments to 7 of 18 that have no magnetic order, and made weak magnets' moments several times too large. Its competing phases and elements may have used any of our builds. Put on one zero, their energies agreed within 0.13 meV per atom in nine of ten, but about one magnetic run in fifty ended in another state."}, "notes": ["The moments are spins alone, and a site's is that within a sphere whose radius is about 0.4 of its atom's shortest bond.", "The values leave out spin–orbit coupling.", "r²SCAN+rVV10 can give a metal moments that are too large, or that the real one lacks, and can choose the wrong order."], "caution": "Some of these results are doubtful; see the notes after them.", "structure": {"cell": {"a": 13.156, "b": 8.081, "c": 8.385, "beta": 109.52}, "sites": [["Cs", "8f", 0.1738, 0.0649, 0.1454], ["Tl", "8f", 0.0865, 0.3699, 0.4409], ["Sb", "4e", 0, 0.6953, 0.25]], "relaxed_in": "r²SCAN+rVV10", "starting_structure": "a calculated one from the Alexandria database"}, "values": {"magnetic_order": "antiferromagnetic", "kind_of_order_is_decided_in_this_method": true, "net_moment_μB_per_formula_unit": 0.0, "site_moments_μB": {"Tl": [0.08, -0.08], "Sb": [0.03, -0.03]}, "list_of_orders": [{"order": "the ground state's order", "energy_meV_per_magnetic_atom": -10.0}, {"order": "no moments", "energy_meV_per_magnetic_atom": 0}]}, "ground_state": {"method": "r²SCAN+rVV10", "program": "dft", "energy_above_hull_meV_per_atom": 33}, "notes_on_the_results": {"notes": ["By their coarse meshes of k-points, the list's energies can be several meV off.", "Spins are parallel out to 3.25 Å, and opposed in all of the Tl–Tl pairs at 3.48 Å and in all at 4.52 Å. The spins form alternating (010) layers, 1.9 to 2.1 Å apart.", "This is the lowest state found from seven collinear starts. The list's distances and energies, per Tl, are from rougher runs with fewer k-points, on the structure relaxed from parallel spins. With the two compared states relaxed and with the full k-points, this state lies 12.9 meV per Tl below the state without moments.", "The ground state's bands, in r²SCAN+rVV10, touch or overlap only slightly, and that functional can close a real gap.", "Spin–orbit coupling takes the ground state's density of states at the Fermi level from 0.07 to 0.17 per eV per atom."]}}